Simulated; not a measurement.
{"formula": "La2MnInS5", "space_group": "Cmc2_1", "property": "relaxed structure and formation energy", "method": {"name": "r²SCAN", "program": "dft", "known_error": "On magnetic metals in our tests, it missed measured formation enthalpies by 0.08 eV per atom and volumes by 2% on average. Its competing phases and elements may have used any of our builds. Put on one zero, their energies agreed within 0.13 meV per atom in nine of ten, but about one magnetic run in fifty ended in another state."}, "notes": ["A learned potential took the relaxation's first steps, and DFT finished it. No distortion of lower symmetry was looked for, except any that an order of spins or orbitals brings, so the crystal may be unstable against one.", "The hull is built from a list of measured and predicted phases of these elements, in the same method. Most of those were relaxed by a learned potential and then loosely by DFT, which in a few left the potential's cell as it was.", "In our tests the cohesive energies of 22 transition metals missed by 0.4 eV per atom on average, and a compound carries its elements' errors in proportion.", "A label such as La1 counts that element's sites, in the structure's order.", "Our list of phases has no other structure of this formula, so none was compared.", "A non-collinear magnetic order, of which none was calculated, may be lower.", "Without a U, r²SCAN can turn an insulating sulfide or selenide with moments into a metal, as r²SCAN did GaV₄S₈ in our tests, though most such metals had no gap in HSE06 either.", "r²SCAN can give a metal moments that are too large, or that the real one lacks, and can choose the wrong order."], "caution": "Some of these results are doubtful; see the notes after them.", "structure": {"cell": {"a": 4.077, "b": 16.923, "c": 11.95}, "sites": [["La", "4a", 0, 0.1196, 0], ["La", "4a", 0, 0.1295, 0.4011], ["Mn", "4a", 0, 0.4973, 0.2131], ["In", "4a", 0, 0.196, 0.6955], ["S", "4a", 0, 0.0391, 0.6307], ["S", "4a", 0, 0.291, 0.0359], ["S", "4a", 0, 0.3018, 0.3547], ["S", "4a", 0, 0.3587, 0.6925], ["S", "4a", 0, 0.5002, 0.9106]], "relaxed_in": "r²SCAN", "before_relaxation": {"source": "a calculated one from the Alexandria database", "space_group": "Cmc2_1", "cell": {"a": 4.08, "b": 16.934, "c": 11.942}, "sites": [["La", "4a", 0, 0.1188, 0], ["La", "4a", 0, 0.1297, 0.3997], ["Mn", "4a", 0, 0.4999, 0.2136], ["In", "4a", 0, 0.1946, 0.695], ["S", "4a", 0, 0.0387, 0.6307], ["S", "4a", 0, 0.2906, 0.0326], ["S", "4a", 0, 0.3027, 0.3562], ["S", "4a", 0, 0.3584, 0.6923], ["S", "4a", 0, 0.4997, 0.9103]]}}, "values": {"formation_energy_eV_per_atom": -1.703, "energy_above_hull_meV_per_atom": 101, "cohesive_energy_eV_per_atom": 4.84, "band_gap_eV": 0.0, "states_at_fermi_level_per_eV_per_atom": 0.29, "unenhanced_sommerfeld_coefficient_mJ_per_K2_per_mol_of_atoms": 0.68, "density_g_per_cm3": 4.9, "volume_Å3_per_atom": 22.9, "magnetic_order": "antiferromagnetic", "kind_of_order_is_decided_in_this_method": true, "net_moment_μB_per_formula_unit": 0.0, "dimensions_of_bonding": 3, "is_polar": true, "nearest_neighbours_Å": {"Mn–S": 2.35, "In–S": 2.75, "La–S": 2.93}, "neighbours": {"La1 and La2": "8 S at 2.93 to 3.23 Å", "Mn": "4 S (2 at 2.35, 1 at 2.36 and 1 at 2.45 Å) [MnS₄, with angles of 95, 103, 115 and 121°]", "In": "6 S at 2.75 to 2.80 Å [InS₆ octahedron, angles 83 to 102°]", "S1": "2 Mn at 2.35 Å (121° apart), 1 In at 2.77 Å and 2 La at 3.11 and 3.14 Å", "S2 and S3": "2 In at 2.79 to 2.80 Å and 3 La at 2.93 to 2.99 Å", "S4": "1 Mn at 2.45 Å, 1 In at 2.75 Å (Mn–S–In 173°) and 4 La (2 at 3.10 and 2 at 3.23 Å)", "S5": "1 Mn at 2.36 Å and 4 La (2 at 3.00 and 2 at 3.06 Å)"}, "shortest_distances_of_other_pairs_Å": {"La–In": 3.69, "La–Mn": 3.77, "Mn–In": 3.86}, "lowest_mixture_of_other_formulas": [{"formula": "La2S3", "space_group": "Pnma", "share_of_atoms": 0.556, "formation_energy_eV_per_atom": -2.517, "structure_is_from": "the Materials Project"}, {"formula": "MnS", "space_group": "F-43m", "share_of_atoms": 0.222, "formation_energy_eV_per_atom": -1.12, "structure_is_from": "the Materials Project"}, {"formula": "InS", "space_group": "P6_3/mmc", "share_of_atoms": 0.222, "formation_energy_eV_per_atom": -0.707, "structure_is_by_analogy": true}], "energy_above_that_mixture_meV_per_atom": 101}, "notes_on_the_results": {"notes": ["The states at the Fermi level are averaged over about 0.1 eV. Its bands overlap so little that this average may be what gives it most of them, so they and the Sommerfeld coefficient are only rough.", "Through its 8 S, La1 shares faces with 3 La, edges with 3 La, 2 Mn and 3 In, and corners with 4 La, 2 Mn and 3 In. Through its 8 S, La2 shares faces with 3 La and 1 In, edges with 3 La, 2 Mn and 2 In, and corners with 4 La, 2 Mn and 2 In. Through its 4 S, Mn shares edges with 4 La, and corners with 4 La, 2 Mn (Mn–S–Mn 121°) and 3 In. Through its 6 S, In shares a face with 1 La, edges with 5 La and 2 In, and corners with 5 La and 3 Mn.", "The formation energy is relative to double hcp La, antiferromagnetic δ-Mn (lower in r²SCAN than its usual form), tetragonal In and orthorhombic S₈.", "The MnS in the mixture lies 45 meV per atom below its usual form, which is in space group Fm-3m (COD 9008675).", "The InS in the mixture lies 5 meV per atom below a measured form, which is in space group Pnnm (COD 1540925).", "In its magnetic order, a distortion shifts atoms by up to 0.02 Å, which is averaged out in the structure that is given.", "It has no gap, as the valence and conduction bands overlap, by at least 0.20 eV."]}, "run_times": {"relaxation_and_ground_state": ["The learned potential PET-OMat, first guess at the structure, which DFT may not use (18 atoms): 10 s on 4 vCPUs (AMD EPYC).", "r²SCAN single point (18 atoms, 24 k-points, spin-polarised): 36 s on 4 vCPUs (AMD EPYC).", "r²SCAN single point, 15 runs (spin-polarised): from 20 s (18 atoms, 120 k-points, light settings) to 92 s (36 atoms, 120 k-points) on 16 vCPUs (AMD EPYC), summing to 9.8 min.", "r²SCAN relaxation, 2 runs (spin-polarised): 61 s (18 atoms, 120 k-points, 7 steps) and 1.8 min (36 atoms, 60 k-points, 5 steps) on 16 vCPUs (AMD EPYC).", "r²SCAN single point with band energies, 3 runs (36 atoms, 120 k-points, spin-polarised): from 2.6 min (bands at 30 k-points) to 4.9 min (bands at 126 k-points) on 16 vCPUs (AMD EPYC), summing to 10 min.", "Together these used 6.1 vCPU-hours."]}}